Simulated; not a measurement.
{"formula": "NH4FeCl3", "space_group": "P1", "property": "effective masses", "method": {"name": "r²SCAN+U+rVV10 without spin–orbit coupling or phonons, as the bare bands' conductivity masses, averaged over each edge's carriers at 300 K", "program": "The DFT code and BoltzTraP2 26.3.1"}, "notes": ["A carrier's mass is the harmonic mean over directions.", "The distance to the next band is the least at one k-point, among the states within 0.1 eV of the edge.", "The moments are held in their order, which a real crystal may have lost at 300 K. Another order, even of nearly the same energy, can halve or double a heavy mass.", "Values are capped at 50 mₑ. A heavier mass is only rough, and the interpolation's noise can make it far too light.", "These masses can depend strongly on the U, and with the same U two codes differed by a quarter in one of our tests. Real carriers in such a crystal may hop as small polarons, which are left out.", "The remaining notes are on the crystal's structure and ground state.", "In our tests on five chlorides and bromides, the gap in r²SCAN with a U was up to 1.5 eV too narrow.", "r²SCAN+U+rVV10 can choose the wrong magnetic order, or give one to a crystal that really has none.", "With a U, an order of the d orbitals can distort a crystal far more than it really does."], "caution": "Some of these results are doubtful; see the notes after them.", "structure": {"cell": {"a": 6.003, "b": 6.937, "c": 6.94, "alpha": 60.82, "beta": 87.74, "gamma": 87.46}, "sites": [["N", "1a", 0, 0, 0], ["N", "1a", 0.4901, 0.3248, 0.3237], ["H", "1a", 0.1703, 0.9979, 0.982], ["H", "1a", 0.3677, 0.2325, 0.4324], ["H", "1a", 0.4678, 0.3361, 0.1717], ["H", "1a", 0.4871, 0.4799, 0.3094], ["H", "1a", 0.6417, 0.2474, 0.3822], ["H", "1a", 0.9367, 0.1361, 0.8641], ["H", "1a", 0.9425, 0.8576, 0.0105], ["H", "1a", 0.9587, 0.0079, 0.1417], ["Fe", "1a", 0.2196, 0.6602, 0.6626], ["Fe", "1a", 0.7195, 0.6625, 0.6608], ["Cl", "1a", 0.4412, 0.848, 0.7998], ["Cl", "1a", 0.4802, 0.332, 0.8479], ["Cl", "1a", 0.4883, 0.7978, 0.3353], ["Cl", "1a", 0.9487, 0.5296, 0.9854], ["Cl", "1a", 0.9578, 0.9948, 0.4738], ["Cl", "1a", 0.9966, 0.4769, 0.5206]], "relaxed_in": "r²SCAN+U+rVV10 (U = 2.5 eV on Fe)", "starting_structure": "a calculated one from the Open Quantum Materials Database"}, "values": {"electron_mass_mₑ": 42, "electron_masses_by_direction_mₑ": {"along a": 15, "at 4° from [01−1]": "over 50", "at 5° from [011]": "over 50"}, "electron_density_of_states_mass_mₑ": 19, "effective_density_of_conduction_states_at_300_K_per_cm3": 2.1e+21, "distance_to_the_next_conduction_band_of_its_spin_eV": 0.06, "hole_mass_mₑ": 7.7, "hole_masses_by_direction_mₑ": {"along a": 2.7, "along [01−1]": 40, "at 3° from [011]": "over 50"}, "hole_density_of_states_mass_mₑ": 8.1, "effective_density_of_valence_states_at_300_K_per_cm3": 5.8e+20, "distance_to_the_next_valence_band_of_its_spin_eV": 0.53}, "ground_state": {"method": "r²SCAN+U+rVV10", "program": "dft", "energy_above_hull_meV_per_atom": 0, "magnetic_order": "antiferromagnetic"}, "notes_on_the_results": {"notes": ["Electrons: 14.8 mₑ along a, 270 at 4° from [01−1] and 1500 at 5° from [011], with a harmonic mean of 41.8. Their density-of-states mass, with all bands and valleys, is 19.4 mₑ. At the edge's own wavevector, the next band of its spin lies 0.21 eV higher. Among the states within 0.1 eV of the edge, that vertical distance falls to about 0.06 eV.", "Holes: 2.74 mₑ along a, 40.5 along [01−1] and 5100 at 3° from [011], with a harmonic mean of 7.70. Their density-of-states mass, with all bands and valleys, is 8.10 mₑ. At the edge's own wavevector, the next band of its spin lies 0.89 eV lower. Among the states within 0.1 eV of the edge, that vertical distance falls to about 0.53 eV.", "The magnetic cell is twice as large as the crystal's primitive cell. That folds the bands, so the next band can be the same one, brought from another wavevector.", "The remaining notes are on the crystal's structure and ground state.", "The crystal's relaxation began in space group P6_3 with 18 atoms in the primitive cell, and didn't keep that symmetry."], "on_the_method": {"known_error": "We have no test on magnets or on bands as narrow as its electrons' and holes', whose masses depend strongly on the functional and the U, and whose real carriers often hop as small polarons."}}, "run_times": {"this_property": ["r²SCAN+U+rVV10 single point with band energies, 6 runs (36 atoms, 90 k-points, spin-polarised): from 47 s (bands at 55 k-points) to 6.8 min (bands at 294 k-points) on 16 vCPUs, summing to 16 min.", "BoltzTraP2, band interpolation and Boltzmann transport (36 atoms, 14 bands, 387 irreducible k-points): 8 s on 4 vCPUs (AMD EPYC).", "Together these used 4.3 vCPU-hours."]}}